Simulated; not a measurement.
{"formula": "VFe2Ni5", "space_group": "Fmm2", "property": "relaxed structure and formation energy", "method": {"name": "r²SCAN", "program": "dft", "known_error": "On magnetic metals in our tests, it missed measured formation enthalpies by 0.08 eV per atom and volumes by 2% on average. Its competing phases and elements may have used any of our builds. Put on one zero, their energies agreed within 0.13 meV per atom in nine of ten, but about one magnetic run in fifty ended in another state."}, "notes": ["A learned potential took the relaxation's first steps, and DFT finished it. No distortion of lower symmetry was looked for, except any that an order of spins or orbitals brings, so the crystal may be unstable against one.", "The hull is built from a list of measured and predicted phases of these elements, in the same method. Most of those were relaxed by a learned potential and then loosely by DFT, which in a few left the potential's cell as it was.", "In our tests the cohesive energies of 22 transition metals missed by 0.4 eV per atom on average, and a compound carries its elements' errors in proportion.", "The states at the Fermi level are averaged over about 0.1 eV.", "A label such as Ni1 counts that element's sites, in the structure's order.", "The formation energy is relative to bcc V, ferromagnetic bcc Fe and ferromagnetic fcc Ni.", "Our list of phases has no other structure of this formula, so none was compared.", "r²SCAN puts the magnetic metals Cr, Fe and Co too low in energy beside many of their compounds, so one that has been made can seem unstable, most of all where that element is among its competing phases. In our tests, the formation energies of CoSb, Co₂P, Zr₂Co, HfCo₂, FeGe, FeSi and Cr₃Si lay about 0.1 to 0.2 eV per atom above measured ones, but those of Pt's alloys with Cr or Fe (CrPt₃, FePt, FePt₃ and Fe₃Pt) lay about as far below.", "r²SCAN can give a metal moments that are too large, or that the real one lacks, and can choose the wrong order."], "values": {"formation_energy_eV_per_atom": -0.076, "energy_above_hull_meV_per_atom": 88, "cohesive_energy_eV_per_atom": 4.73, "band_gap_eV": 0.0, "states_at_fermi_level_per_eV_per_atom": 0.76, "unenhanced_sommerfeld_coefficient_mJ_per_K2_per_mol_of_atoms": 1.79, "density_g_per_cm3": 8.48, "volume_Å3_per_atom": 11.16, "magnetic_order": "ferrimagnetic", "kind_of_order_is_decided_in_this_method": true, "net_moment_μB_per_formula_unit": 6.72, "dimensions_of_bonding": 3, "is_polar": true, "nearest_neighbours_Å": {"Ni–Ni": 2.45, "Fe–Ni": 2.49, "V–Ni": 2.49}, "neighbours": {"V": "10 Ni at 2.49 to 2.54 Å and 2 Fe at 2.54 Å [anticuboctahedron]", "Fe": "9 Ni (3 at 2.49, 4 at 2.52 and 2 at 2.55 Å), 2 Fe at 2.50 Å and 1 V at 2.54 Å [anticuboctahedron]", "Ni1": "8 Ni (2 at 2.45, 4 at 2.50 and 2 at 2.58 Å), 2 Fe at 2.49 Å and 2 V at 2.49 Å [anticuboctahedron]", "Ni2": "6 Ni (2 at 2.48, 2 at 2.49 and 2 at 2.50 Å), 2 V at 2.51 Å and 4 Fe at 2.52 Å [anticuboctahedron]", "Ni3": "6 Ni at 2.45 to 2.58 Å, 4 Fe (2 at 2.49 and 2 at 2.55 Å) and 2 V at 2.50 and 2.54 Å [anticuboctahedron]"}, "lowest_mixture_of_other_formulas": [{"formula": "FeNi", "space_group": "P4/mmm", "share_of_atoms": 0.5, "formation_energy_eV_per_atom": -0.105, "structure_is_from": "the Materials Project"}, {"formula": "VNi3", "space_group": "I4/mmm", "share_of_atoms": 0.5, "formation_energy_eV_per_atom": -0.223, "structure_is_from": "the Materials Project"}], "energy_above_that_mixture_meV_per_atom": 88}, "structure": {"cell": {"a": 4.987, "b": 8.182, "c": 8.754}, "sites": [["V", "4a", 0, 0, 0], ["Fe", "8c", 0, 0.2447, 0.3358], ["Ni", "4a", 0, 0, 0.5044], ["Ni", "8b", 0.25, 0.25, 0.0861], ["Ni", "8d", 0.2468, 0, 0.7468]], "relaxed_in": "r²SCAN", "before_relaxation": {"source": "a calculated one from the Alexandria database", "space_group": "Fmm2", "cell": {"a": 5.003, "b": 8.198, "c": 8.817}, "sites": [["V", "4a", 0, 0, 0], ["Fe", "8c", 0, 0.2479, 0.3385], ["Ni", "4a", 0, 0, 0.5029], ["Ni", "8b", 0.25, 0.25, 0.0891], ["Ni", "8d", 0.2485, 0, 0.7498]]}}, "run_times": {"relaxation_and_ground_state": ["The learned potential PET-OMat, first guess at the structure, which DFT may not use (8 atoms): 15 s on 4 vCPUs (Intel Xeon).", "r²SCAN single point (8 atoms, 96 k-points, spin-polarised): 2.0 min on 4 vCPUs (AMD EPYC).", "r²SCAN relaxation, 2 runs (spin-polarised): 25 s (8 atoms, 8×8×8 k-mesh, 5 steps) and 53 s (16 atoms, 240 k-points, 6 steps) on 16 vCPUs.", "r²SCAN single point, 5 runs (8 atoms, 360 k-points, light settings): from 14 s to 47 s (spin-polarised) on 4 vCPUs (AMD EPYC), summing to 2.2 min.", "r²SCAN single point, 9 runs (spin-polarised): from 13 s (16 atoms, 180 k-points, light settings) to 37 s (16 atoms, 480 k-points) on 16 vCPUs, summing to 2.9 min.", "r²SCAN single point with band energies (8 atoms, 960 k-points, bands at 389 k-points, spin-polarised): 39 s on 16 vCPUs (AMD EPYC).", "Together these used 95 vCPU-minutes."]}}